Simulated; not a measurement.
{"material": "amorphous SiO₂/largely crystalline HfO₂ with an oxide layer of 75% B and 25% Ag", "family": "dipole layers between amorphous silica and largely crystalline hafnia", "design": {"dopant": "Ag", "codopant": "B", "share": 75}, "added_cations_1e14_per_cm2": {"Ag": 1.81, "B": 5.44}, "method": "Learned potentials made this structure. NEP89 quenched the two films, and PET-MAD relaxed them, and then, with every mass set to 25 u, melted the middle of the stack at 5000 K, held it at 3200 K for 4.5 ps, cooled it to 1400 K in 9 ps and then to 100 K, and relaxed it. r²SCAN at 500 eV (PAW, Γ point, dipole correction) then relaxed it for up to 12 steps, towards 0.12 eV/Å. Atoms tagged 0 stayed where the potentials put them, and those tagged 2 moved as one body. The undoped stacks' and crystalline oxides' values were calculated beforehand in the DFT code, with the same PAW files. A threshold shift is the vacuum step of a blank, which is the same stack with a layer of HfO₂, less this stack's.", "check_against_measurements": "This method missed its check: for six elements, differences between mean shifts were 0.32 V off, where 0.25 was allowed and predicting no change gives 0.44. That supports a large change's direction, and not its size. The other quantities are unchecked. No measured shift was compared for Ag. No measured shift was compared for B.", "limits": "There is no silicon channel, gate metal or fixed charge, and the layer was put at the interface by hand. The potentials have no explicit long-range electrostatics. PET-MAD's energies favour large dipoles more than r²SCAN's do, so it probably exaggerates differences between layers. The slab's free faces can set its gap. The melt's height is fixed by an assumed volume for each oxide, which the added thickness mostly repeats.", "note": "This is one small glass. Its step scatters from glass to glass by 0.6 to 1.2 V, depending on the layer, so only the mean of many is a prediction. A state's shares are as the DFT code divides it among the atoms, and another division would give other shares.", "zero_of_the_shifts": "The blank only adds HfO₂ to HfO₂, which should shift nothing, yet its vacuum step lies 0.26 ± 0.05 V from that of the stack with no layer, for an unknown cause. So the zero of these shifts is unsure by about that much, and those from the blank were mostly more negative than the measured ones.", "threshold_shift_of_all_cells_V": {"mean": -0.613, "standard_error": 0.095, "cells": 127, "mean_from_the_stack_with_no_layer": -0.352}, "r2SCAN": {"vacuum_step_hafnia_less_silica_eV": -0.582, "slab_gap_eV": 3.875, "highest_filled_state_shares": {"O": 0.52, "Si": 0.0, "Hf": 0.03, "Ag": 0.45, "B": 0.0}, "lowest_empty_state_shares": {"O": 0.53, "Si": 0.05, "Hf": 0.14, "Ag": 0.25, "B": 0.03}, "threshold_shift_V": -1.011, "largest_force_left_eV_per_angstrom": 0.051, "dopants": {"Ag": {"effective_coordination_number": 3.73, "oxygen_bond_angstrom": 2.387, "share_of_its_oxygens_on_Si": 0.44, "share_of_its_oxygens_on_Hf": 0.67}, "B": {"effective_coordination_number": 2.81, "oxygen_bond_angstrom": 1.351, "share_of_its_oxygens_on_Si": 0.41, "share_of_its_oxygens_on_Hf": 0.59}}, "Si_O_Si_bridges": 43, "oxygens_on_one_Si": 10, "O_O_bonds": 0}, "structure_from_the_learned_potentials": {"cell_angstrom": [10.5, 10.5, 28.0], "elements": "O O O Si O Si O Si O O O Si Si O Si O Si O O Si O O O Si Si O O O Si Si O Si O Si O Si O Si O Si O O Si O Si O O O O Si O O O O O O O O O O Si O Si O Si O O O O O Si O O O O O Hf O Hf Hf Hf Hf O O O O Hf O O Hf O O Hf O O Hf O O Hf O O O Hf O O O O Hf O Hf Hf O O O Hf O Hf O Hf O Hf O O Hf O O O O O O O O O O Hf Hf O Hf O Hf O O Hf O O O Ag O O O O B B O B B Ag B O O B O", "tags": "000101100101110000010110110111000110101010011011010010101100001101010001111121112211212122222212221121112121221222111212111222212112112122122112111111111111111111", "positions_angstrom": [[5.747, 2.725, 7.354], [1.735, 3.892, 5.386], [0.318, 4.396, 7.532], [6.506, 2.798, 8.81], [6.294, 5.914, 7.214], [5.75, 3.487, 11.681], [1.78, 3.899, 9.771], [0.259, 4.372, 5.905], [9.318, 0.576, 5.124], [8.038, 5.796, 11.741], [5.131, 6.697, 5.118], [0.728, 8.066, 11.805], [0.703, 4.9, 9.031], [5.309, 0.444, 18.725], [8.843, 1.992, 5.784], [10.344, 5.91, 5.501], [7.461, 5.685, 8.316], [9.013, 8.357, 5.764], [1.593, 8.544, 7.488], [6.812, 8.184, 10.121], [6.5, 4.325, 5.163], [5.616, 8.985, 9.428], [1.824, 3.116, 14.22], [5.953, 2.95, 5.765], [1.62, 7.952, 9.015], [6.35, 7.756, 11.61], [3.918, 0.04, 8.351], [9.922, 4.971, 10.057], [9.567, 5.433, 11.591], [4.231, 8.963, 8.665], [9.634, 3.344, 5.294], [9.035, 6.769, 5.966], [1.346, 0.962, 8.156], [1.94, 3.284, 11.263], [7.215, 3.05, 12.239], [6.416, 5.857, 5.585], [0.643, 8.523, 10.218], [2.049, 9.017, 6.005], [7.208, 1.366, 9.189], [10.226, 0.905, 8.187], [7.151, 6.738, 9.478], [4.352, 7.884, 7.457], [3.193, 3.701, 6.114], [1.376, 6.365, 8.914], [6.598, 6.287, 12.272], [0.735, 9.336, 5.148], [3.067, 8.36, 9.602], [5.566, 5.089, 11.854], [9.304, 1.963, 7.353], [7.856, 1.7, 12.913], [8.743, 6.346, 7.538], [9.842, 10.011, 7.46], [0.495, 2.598, 11.652], [4.4, 3.028, 5.2], [8.006, 9.28, 9.961], [3.531, 5.275, 6.595], [5.554, 3.135, 10.09], [4.747, 2.605, 12.604], [7.236, 1.981, 5.449], [2.794, 10.474, 6.113], [9.833, 9.723, 5.86], [7.792, 6.409, 5.01], [8.142, 0.397, 10.124], [9.405, 2.077, 13.302], [3.943, 6.858, 6.221], [9.683, 0.82, 9.713], [7.516, 4.09, 8.633], [10.479, 6.679, 11.968], [2.828, 7.73, 5.407], [3.059, 2.506, 7.236], [2.815, 0.906, 7.465], [7.906, 0.635, 11.688], [0.307, 2.62, 16.933], [8.365, 6.769, 17.266], [8.922, 2.689, 19.282], [7.249, 2.168, 16.83], [0.398, 5.61, 22.559], [3.542, 8.656, 16.707], [7.111, 1.577, 18.959], [0.58, 7.08, 18.753], [2.149, 8.274, 21.454], [7.397, 5.61, 22.559], [1.645, 10.481, 15.324], [1.769, 7.724, 14.599], [7.398, 6.863, 20.976], [2.218, 8.184, 19.342], [9.147, 8.274, 21.457], [9.127, 7.354, 15.093], [7.395, 4.139, 21.172], [5.644, 3.023, 21.461], [0.396, 9.389, 21.172], [9.146, 4.462, 22.986], [7.398, 0.358, 22.565], [7.395, 1.612, 20.984], [9.126, 10.195, 15.384], [0.397, 0.357, 22.566], [5.652, 9.711, 22.987], [2.147, 4.46, 22.989], [1.74, 1.979, 15.814], [5.222, 0.134, 15.722], [7.4, 9.391, 21.168], [5.689, 8.283, 19.234], [3.856, 9.246, 18.604], [0.081, 9.134, 12.85], [5.642, 1.655, 22.938], [5.64, 2.925, 19.275], [2.145, 6.903, 22.927], [0.246, 3.345, 18.738], [5.647, 6.906, 22.929], [3.896, 5.61, 22.557], [3.811, 1.909, 18.713], [3.894, 4.137, 21.169], [9.145, 9.709, 22.99], [9.148, 1.653, 22.938], [0.045, 9.008, 14.902], [10.452, 5.23, 18.615], [6.853, 6.604, 15.731], [2.144, 1.65, 22.94], [7.519, 8.432, 18.427], [5.644, 4.465, 22.983], [3.67, 9.895, 14.956], [5.086, 6.235, 16.433], [2.294, 7.864, 12.24], [2.145, 3.02, 21.464], [0.397, 6.862, 20.974], [3.897, 6.863, 20.974], [2.149, 9.708, 22.985], [7.366, 4.497, 15.882], [9.149, 6.904, 22.931], [9.297, 8.154, 19.326], [2.167, 6.226, 17.522], [0.397, 1.61, 20.982], [2.704, 0.3, 18.576], [2.184, 3.09, 19.342], [9.145, 3.022, 21.463], [3.208, 6.66, 15.961], [3.894, 1.611, 20.982], [5.65, 8.274, 21.455], [3.943, 8.12, 13.985], [3.899, 0.358, 22.565], [3.902, 9.39, 21.171], [7.809, 10.389, 18.004], [7.218, 0.07, 15.912], [0.397, 4.137, 21.172], [2.383, 4.417, 12.334], [2.872, 1.934, 11.377], [0.999, 0.344, 11.598], [6.561, 6.502, 13.844], [2.864, 5.239, 14.552], [7.129, 1.122, 14.183], [3.353, 2.336, 16.798], [3.739, 1.683, 12.475], [2.67, 7.832, 13.54], [3.544, 0.65, 13.312], [9.354, 7.264, 16.424], [7.306, 3.338, 16.312], [3.559, 5.545, 19.118], [2.375, 4.29, 13.741], [6.864, 8.57, 16.408], [0.002, 7.886, 16.877], [10.1, 3.007, 12.604], [9.868, 4.33, 12.734]]}, "structure_after_r2SCAN": {"cell_angstrom": [10.5, 10.5, 28.0], "elements": "O O O Si O Si O Si O O O Si Si O Si O Si O O Si O O O Si Si O O O Si Si O Si O Si O Si O Si O Si O O Si O Si O O O O Si O O O O O O O O O O Si O Si O Si O O O O O Si O O O O O Hf O Hf Hf Hf Hf O O O O Hf O O Hf O O Hf O O Hf O O Hf O O O Hf O O O O Hf O Hf Hf O O O Hf O Hf O Hf O Hf O O Hf O O O O O O O O O O Hf Hf O Hf O Hf O O Hf O O O Ag O O O O B B O B B Ag B O O B O", "tags": "000101100101110000010110110111000110101010011011010010101100001101010001111121112211212122222212221121112121221222111212111222212112112122122112111111111111111111", "positions_angstrom": [[5.747, 2.725, 7.354], [1.735, 3.892, 5.386], [0.318, 4.396, 7.532], [6.506, 2.802, 8.802], [6.294, 5.914, 7.214], [5.791, 3.568, 11.606], [1.819, 3.988, 9.674], [0.259, 4.372, 5.905], [9.318, 0.576, 5.124], [8.069, 5.92, 11.762], [5.131, 6.697, 5.118], [0.699, 8.198, 11.733], [0.691, 4.957, 9.005], [5.194, 0.672, 18.56], [8.843, 1.992, 5.784], [10.344, 5.91, 5.501], [7.461, 5.685, 8.316], [9.013, 8.357, 5.764], [1.593, 8.544, 7.488], [6.837, 8.228, 10.071], [6.5, 4.325, 5.163], [5.654, 9.019, 9.355], [1.8, 3.356, 14.109], [5.953, 2.95, 5.765], [1.625, 7.992, 9.013], [6.346, 7.84, 11.554], [3.918, 0.04, 8.351], [9.916, 5.027, 10.036], [9.586, 5.536, 11.565], [4.24, 8.968, 8.655], [9.634, 3.344, 5.294], [9.035, 6.769, 5.966], [1.346, 0.962, 8.156], [2.021, 3.421, 11.168], [7.294, 3.155, 12.066], [6.416, 5.857, 5.585], [0.635, 8.63, 10.149], [2.049, 9.017, 6.005], [7.208, 1.38, 9.183], [10.226, 0.905, 8.187], [7.165, 6.764, 9.459], [4.352, 7.884, 7.457], [3.193, 3.701, 6.114], [1.349, 6.418, 8.889], [6.593, 6.375, 12.217], [0.735, 9.336, 5.148], [3.087, 8.355, 9.594], [5.602, 5.168, 11.744], [9.304, 1.963, 7.353], [7.903, 1.836, 12.828], [8.743, 6.346, 7.538], [9.842, 10.011, 7.46], [0.594, 2.722, 11.583], [4.4, 3.028, 5.2], [8.035, 9.318, 9.941], [3.531, 5.275, 6.595], [5.525, 3.167, 10.041], [4.82, 2.698, 12.576], [7.236, 1.981, 5.449], [2.794, 10.474, 6.113], [9.833, 9.723, 5.86], [7.792, 6.409, 5.01], [8.161, 0.432, 10.125], [9.473, 2.161, 13.17], [3.943, 6.858, 6.221], [9.695, 0.858, 9.715], [7.516, 4.09, 8.633], [10.512, 6.781, 11.899], [2.828, 7.73, 5.407], [3.059, 2.506, 7.236], [2.815, 0.906, 7.465], [7.897, 0.678, 11.685], [0.23, 2.84, 16.793], [8.308, 6.972, 17.154], [8.81, 2.924, 19.123], [7.157, 2.384, 16.702], [0.282, 5.84, 22.399], [3.485, 8.864, 16.595], [7.008, 1.818, 18.813], [0.464, 7.302, 18.618], [2.033, 8.504, 21.294], [7.281, 5.841, 22.399], [1.569, 10.698, 15.203], [1.762, 7.963, 14.511], [7.283, 7.093, 20.815], [2.104, 8.406, 19.184], [9.031, 8.504, 21.297], [9.068, 7.517, 14.956], [7.28, 4.369, 21.011], [5.528, 3.253, 21.301], [0.281, 9.619, 21.011], [9.03, 4.693, 22.826], [7.283, 0.588, 22.405], [7.279, 1.842, 20.823], [9.045, 10.361, 15.244], [0.282, 0.587, 22.405], [5.536, 9.941, 22.826], [2.031, 4.691, 22.828], [1.658, 2.198, 15.68], [5.18, 0.318, 15.52], [7.284, 9.622, 21.008], [5.579, 8.52, 19.091], [3.749, 9.479, 18.494], [0.024, 9.264, 12.754], [5.526, 1.885, 22.777], [5.531, 3.154, 19.121], [2.03, 7.133, 22.766], [0.143, 3.566, 18.598], [5.531, 7.136, 22.769], [3.78, 5.84, 22.397], [3.706, 2.135, 18.552], [3.778, 4.367, 21.009], [9.029, 9.939, 22.829], [9.033, 1.883, 22.777], [0.0, 9.213, 14.824], [10.366, 5.448, 18.447], [6.801, 6.783, 15.642], [2.029, 1.881, 22.78], [7.416, 8.645, 18.302], [5.529, 4.695, 22.823], [3.6, 10.065, 14.856], [5.048, 6.426, 16.374], [2.271, 8.029, 12.156], [2.029, 3.25, 21.304], [0.281, 7.092, 20.814], [3.782, 7.093, 20.813], [2.034, 9.938, 22.824], [7.371, 4.69, 15.72], [9.034, 7.134, 22.771], [9.199, 8.388, 19.175], [2.07, 6.447, 17.362], [0.281, 1.84, 20.822], [2.592, 0.531, 18.416], [2.083, 3.319, 19.179], [9.029, 3.252, 21.302], [3.179, 6.863, 15.86], [3.778, 1.842, 20.822], [5.534, 8.504, 21.294], [3.94, 8.312, 13.877], [3.784, 0.588, 22.404], [3.786, 9.62, 21.01], [7.698, 10.603, 17.889], [7.163, 0.281, 15.812], [0.281, 4.367, 21.012], [2.454, 4.581, 12.21], [2.99, 2.111, 11.234], [1.158, 0.494, 11.822], [6.451, 6.602, 13.776], [2.867, 5.478, 14.405], [7.142, 1.424, 14.137], [3.284, 2.539, 16.624], [3.783, 1.827, 12.371], [2.663, 8.02, 13.45], [3.46, 0.797, 13.17], [9.279, 7.469, 16.289], [7.257, 3.538, 16.16], [3.457, 5.734, 18.955], [2.39, 4.506, 13.618], [6.808, 8.768, 16.28], [-0.086, 8.127, 16.743], [10.18, 3.119, 12.521], [9.926, 4.432, 12.688]]}, "run_times": ["melt and quench of 2 cells with the learned potential PET-MAD, 64 runs (162 atoms): 2,825 to 5,617 s each on 4 vCPUs (AMD EPYC, Intel Xeon).", "r²SCAN relaxation, 127 runs (162 atoms): 125 to 1,172 s each on 16 vCPUs (AMD EPYC, Intel Xeon).", "HSE06 single point, 4 runs (162 atoms): 470 to 717 s each on 16 vCPUs (AMD EPYC, Intel Xeon)."]}